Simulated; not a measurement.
{"what": "Decomposition of CHCCHCO in the gas", "formula": "C4H2O", "about": "The first step by which one uncharged molecule falls into two, in the gas, which competes with atomic layer deposition. Routes of several steps, chains of radicals, reactions between molecules and those on surfaces weren't searched, and any of them can be far faster. The molecule is a precursor, a co-reactant or a possible by-product of a cycle that deposits a conductor, and may never have been made. Formulas show which atoms are joined, and no multiple bonds.", "method": {"program": "The DFT code, in Gaussian basis sets, with all electrons and scalar relativity (X2C), but for the values that are marked as in plane waves.", "search": "The learned potential OrbMol-v2 searched each species' shapes, conformers and spins. It also ranked the breaking of every bond outside a ring, and the usual eliminations, in which an atom or group moves through a ring of up to six to another that then leaves. It sought the saddles of up to six with low products. DFT followed the loss of each ligand from a metal, and what the potential found likeliest of the rest. Retro-ene steps, those that break two bonds of a ring, and most within one alkyl group weren't searched.", "structures": "The lowest few forms of each low spin, and the saddles, were relaxed in PBE0-D3(BJ), which also gave the harmonic vibrations. That used x2c-TZVPPall on C and H, and the energies' basis on other atoms.", "energies": "Single points on those structures, each with a search for lower electronic states, in x2c-TZVPPall (quadruple zeta from K on) with added diffuse functions, and with no counterpoise correction. Open shells are unrestricted, and so is a singlet where that lowers it. Each species has the spin that is lowest in ωB97M-V, which is the main method, and a saddle has the molecule's. ωB97M(2) is a double hybrid, which can fail badly for a partly filled d shell.", "CCSD(T)": "On restricted Hartree–Fock orbitals, in x2c-TZVPPall, plus MP2's change on going to x2c-QZVPPall with added diffuse functions. Hf to Hg instead have cc-pwCVTZ-PP and cc-pwCVQZ-PP, with core potentials. The valence is correlated, with any shells just under it. It isn't extrapolated to a complete basis.", "plane_waves": "Four functionals that are used on metals' surfaces are shown for comparison, and enter no rate. They are PAW single points on the same structures and spins, with 10 Å or more between periodic images, and cutoffs centred on 510 or 570 eV. RPBE has no dispersion, and optB88-vdW is close kin to rev-vdW-DF2, so their agreement shows little.", "thermal_terms": "An ideal gas of rigid rotors with unscaled harmonic vibrations, in one conformer. The entropy of modes under about 100 cm⁻¹ is damped by Grimme's formula. All the methods share these terms, and the spin–orbit shift.", "charges_and_bond_orders": "Intrinsic charges come from the DFT code's own form of intrinsic atomic orbitals, and bond orders are Wiberg–Mayer indices in similar orbitals.", "rates": "A channel with a saddle has transition-state theory's rate, with no tunnelling. One without is a rough ceiling, as no path was calculated: the equilibrium constant, times the rate at which its products would rejoin at every collision of hard spheres 5 Å across. That ceiling and kT/h cap every channel. A barrier to rejoining, a change of spin or the need to line up can make the real rate lower by powers of ten. Each is then slowed to 100 Pa of N2 by Lindemann and Hinshelwood's formula, with strong collisions and harmonic states. They're forward rates alone, and an error of 10 kJ/mol changes one 8-fold at 300 °C. The shared entropies' error can be tenfold too, and isn't in the spread."}, "check_against_measurements": "On 36 measured main-group bond enthalpies (nearly all to H, halogens or alkyls, and none of them to Ga or In), ωB97M-V is off by a mean of 10 kJ/mol (3.1%), and passes the marks that were set beforehand. Those had too few cases like this molecule's fastest channel to check it. Against 5 measured rates of silanes' and aluminium alkyls' eliminations at high pressure, the rates were off by a mean factor of 18.1 in ωB97M-V, 19.8 in PBE0-D3(BJ) and 86.0 in r²SCAN-D4. As free-energy barriers, in ωB97M-V, 8 differences between them of over 0.2 eV (0.68 on average) were 29% off, and 100% had the right sign. So ωB97M-V missed our pass mark (tenfold, with differences under 50% off and 85% right in sign). No transition metal's rate was checked, nor the slowing at low pressure.", "searched": {"starts_of_the_molecule": 32, "channels_ranked_by_the_learned_potential": 6, "saddles_sought": 0, "saddles_that_it_found": 0}, "doubts": ["A molecule with a ring or a multiple bond often falls apart fastest by a shift of hydrogen, a retro-ene step or its ring's opening, which the total lacks.", "Some of these results are doubtful; see the notes after them."], "channels": [{"reaction": "CHCCHCO → CHCCH + CO", "how": "a covalent bond breaks", "products_less_the_molecule": {"enthalpy_at_298_K_kJ_per_mol": {"ωB97M-V": 224.6, "PBE0-D3(BJ)": 241.1, "r²SCAN-D4": 222.8, "ωB97M(2)": 232.9, "CCSD(T)": 220.5}, "agreement": "They agree on its sign, and span 21 kJ/mol, or 9% of ωB97M-V's.", "the_same_in_plane_waves": {"rev-vdW-DF2": 243.2, "r²SCAN+rVV10": 223.6, "optB88-vdW": 234.1, "RPBE": 219.4}, "PBE0-D3(BJ)_entropy_at_298_K_and_1_bar_J_per_mol_K": 190}, "spin": "Reaching the products' lowest spins needs a change of spin, whose crossing wasn't calculated.", "ceiling_on_the_forward_rate_at_300_°C": {"log10_per_s_in_100_Pa_of_N2": {"ωB97M-V": -4.6, "PBE0-D3(BJ)": -5.8, "r²SCAN-D4": -4.5, "ωB97M(2)": -5.2, "CCSD(T)": -4.3}, "in_ωB97M-V": {"at_high_pressure": {"log10_per_s": -0.9, "Arrhenius_energy_kJ_per_mol": 218, "log10_of_the_prefactor_per_s": 18.9}, "log10_of_the_share_of_10_Pa_of_this_reactant_that_this_step_alone_would_split_at_equilibrium": -3.4}}}], "these_channels_together": {"conditions": "10 Pa of the vapour in 100 Pa of N2. In ωB97M-V at 300 °C the fastest is CHCCHCO → CHCCH + CO, which has only a ceiling. It's for single molecules, with no oligomer counted.", "fastest_of_them_at_300_°C": "the same in every method", "log10_of_the_ceiling_on_the_forward_rate_per_s": {"100 °C": {"ωB97M-V": -14.4, "PBE0-D3(BJ)": -16.4, "r²SCAN-D4": -14.2, "ωB97M(2)": -15.4, "CCSD(T)": -13.9}, "200 °C": {"ωB97M-V": -8.4, "PBE0-D3(BJ)": -9.9, "r²SCAN-D4": -8.2, "ωB97M(2)": -9.1, "CCSD(T)": -8.0}, "300 °C": {"ωB97M-V": -4.6, "PBE0-D3(BJ)": -5.8, "r²SCAN-D4": -4.5, "ωB97M(2)": -5.2, "CCSD(T)": -4.3}, "400 °C": {"ωB97M-V": -2.0, "PBE0-D3(BJ)": -3.0, "r²SCAN-D4": -1.9, "ωB97M(2)": -2.5, "CCSD(T)": -1.8}}, "spread_across_methods_in_powers_of_ten": {"100 °C": 2.5, "200 °C": 1.9, "300 °C": 1.5, "400 °C": 1.2}, "°C_at_which_the_ceiling_on_the_forward_rate_reaches_0.01_per_s": {"ωB97M-V": 400, "PBE0-D3(BJ)": 445, "r²SCAN-D4": 395, "ωB97M(2)": 425, "CCSD(T)": 390}, "°C_at_which_CHCCHCO → CHCCH + CO_alone_would_split_1%_of_10_Pa_of_its_reactant_at_equilibrium": {"ωB97M-V": 395, "PBE0-D3(BJ)": 445, "r²SCAN-D4": 390, "ωB97M(2)": 420, "CCSD(T)": 385}}, "species": [{"species": "CHCCHCO", "spin_in_ωB97M-V": "singlet", "in_PBE0-D3(BJ)": {"bond_lengths_Å": {"C–H": [1.06, 1.08], "C–C": [1.2, 1.32, 1.41], "C–O": [1.15]}, "dipole_moment_D": 0.88, "highest_filled_level_eV": -6.73, "orbital_gap_eV": 5.25, "zero_point_energy_kJ_per_mol": 111.8, "entropy_at_298_K_J_per_mol_K": 295, "atoms_Å": "C 0.000 0.000 0.000; H 0.352 0.111 0.997; C -0.398 -0.126 -1.128; C -0.877 -0.249 -2.448; H -1.469 0.528 -2.918; C -0.626 -1.320 -3.178; O -0.417 -2.247 -3.828"}}, {"species": "CHCCH", "spin_in_ωB97M-V": "triplet", "other_low_spins'_electronic_energies_over_it_kJ_per_mol": {"broken-symmetry singlet": {"ωB97M-V": 50.1, "PBE0-D3(BJ)": 38.9, "r²SCAN-D4": 29.8, "ωB97M(2)": 46.6}}, "in_PBE0-D3(BJ)": {"bond_lengths_Å": {"C–H": [1.06], "C–C": [1.27]}, "atoms_Å": "C 0.000 0.000 0.000; H 0.369 0.953 0.294; C -0.443 -1.133 -0.353; C -0.883 -2.267 -0.705; H -1.263 -3.216 -0.996"}}, {"species": "CO", "spin_in_ωB97M-V": "singlet", "in_PBE0-D3(BJ)": {"bond_lengths_Å": {"C–O": [1.12]}, "atoms_Å": "C 0.000 0.000 0.000; O -1.112 0.001 -0.160"}}], "relaxed_again_in_plane_waves": {"method": "From the same search, relaxed in rev-vdW-DF2 with the spin held, and with vibrations by finite differences. Its entropy is harmonic, at 1 bar, with softer modes raised to 50 cm⁻¹.", "species": [{"species": "CHCCHCO", "in_rev-vdW-DF2": {"spin": "singlet", "entropy_at_298_K_J_per_mol_K": 299, "wavenumbers_cm⁻¹_(imaginary_as_negative)": "124 355 367 476 501 557 636 664 958 1104 1353 2134 2161 3062 3389"}}]}, "notes_on_the_results": {"doubts": ["The fastest channel, CHCCHCO → CHCCH + CO, needs a change of spin, so its real rate may be lower by many powers of ten."]}, "run_times": ["search over shapes, conformers and spins, with the learned potential OrbMol-v2, 3 runs (2 to 7 atoms): 9 to 39 s each on 4 vCPUs (AMD EPYC, Intel Xeon).", "rev-vdW-DF2 relaxations and vibrations in plane waves, in the DFT code (7 atoms): 527 s on 8 vCPUs (AMD EPYC).", "single points in four functionals in plane waves, in the DFT code, 4 runs (2 to 7 atoms): 57 to 152 s each on 8 vCPUs (AMD EPYC).", "PBE0-D3(BJ) relaxations and vibrations, in the DFT code, 3 runs (2 to 7 atoms): 9 to 139 s each on 4 vCPUs (AMD EPYC).", "single points in four functionals, with PBE0's charges and bond orders, in the DFT code, 4 runs (2 to 7 atoms): 7 to 50 s each on 4 vCPUs (AMD EPYC).", "survey of the ways to fall apart, with the learned potential OrbMol-v2 (7 atoms): 23 s on 4 vCPUs (Intel Xeon).", "CCSD(T) in a triple-zeta basis, and MP2 in a quadruple-zeta one, in the DFT code (7 atoms): 14 s on 8 vCPUs (AMD EPYC).", "CCSD(T) in a triple-zeta basis, and MP2 in a quadruple-zeta one, in the DFT code, 2 runs (2 to 5 atoms): 4 to 16 s each on 4 vCPUs (AMD EPYC)."]}